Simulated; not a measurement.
{"formula": "Cs2MgH4", "space_group": "Pnma", "property": "refractive index and optical absorption", "method": {"name": "r²SCAN by independent particles, moved to HSE06's gap, without excitons, local fields, phonons or spin–orbit coupling", "program": "dft", "known_error": "In our tests on 54 crystals with direct gaps over 1.2 eV, it missed the refractive index measured below the gap by 3% on average, while Abbe numbers were about a quarter too high, and absorption near the edge was often only half the measured."}, "notes": ["Coordinates of k are in the reciprocal axes of the conventional cell.", "The remaining notes are on the crystal's structure and ground state.", "The gap in r²SCAN is typically 20 to 30% too narrow, by our tests."], "values": {"refractive_index_at_long_wavelengths": 1.67, "electronic_permittivity": 2.79, "refractive_index_at_589_nm": 1.71, "refractive_index_at_589_nm_by_polarisation": {"along a": 1.72, "along b": 1.71, "along c": 1.71}, "birefringence_at_long_wavelengths": 0.007, "birefringence_at_589_nm": 0.007, "abbe_number": 23, "onset_of_direct_absorption_at_1_per_μm_eV": 4.91, "onset_above_band_gap_eV": 0.05, "onset_of_direct_absorption_at_10_per_μm_eV": 5.11, "direct_absorption_at_589_nm_per_μm": 0, "efficiency_of_an_ideal_solar_cell_0.5_μm_thick_by_direct_absorption_percent": 0.0}, "structure": {"cell": {"a": 8.62, "b": 6.563, "c": 11.546}, "sites": [["Cs", "4c", 0.0139, 0.25, 0.1944], ["Cs", "4c", 0.3417, 0.25, 0.9078], ["Mg", "4c", 0.2666, 0.25, 0.5808], ["H", "4c", 0.1929, 0.25, 0.43], ["H", "4c", 0.4804, 0.25, 0.5902], ["H", "8d", 0.1873, 0.02, 0.6509]], "relaxed_in": "r²SCAN", "starting_structure": "a measured one, of the deuterated compound, from the Crystallography Open Database"}, "ground_state": {"method": "r²SCAN", "program": "dft", "energy_above_hull_meV_per_atom": 6, "magnetic_order": "none"}, "notes_on_the_results": {"notes": ["Every transition is moved up by 0.54 eV, which makes the least direct gap 4.87 eV, as in HSE06. That is also its band gap, to within 0.02 eV.", "The transition across r²SCAN's least direct gap, at the zone-boundary point k = (0, 0.5, 0.5), is weak: its Kane energy 2|p|²/m is 0.68 eV, as a mean over polarisations (0.00 along a, 0.57 along b and 1.5 along c). Several states lie at each end, and the Kane energy is summed over those at one end. The first transition at that point whose mean Kane energy is 1 eV or more lies 0.21 eV higher.", "The polarisations' onsets lie close together: their spread, from where one reaches 1 per μm to where all do, is 0.03 eV.", "Up to 12 eV, the mean ε₂, smoothed, has peaks of 4.3 at 6.5 eV and 3.6 at 7.2 eV.", "The onsets share the error of HSE06's gap. In our tests on crystals other than halides to which it gave 4 to 6 eV, HSE06 missed 14 measured band gaps by 0.4 eV on average, nearly always too narrow, and 28 edges of absorption by as much, either way."]}, "run_times": {"this_property": ["HSE06 single point with band energies (28 atoms, 12 k-points, bands at 9 k-points): 30 s on 32 vCPUs (AMD EPYC).", "r²SCAN single point with independent-particle optics, 2 runs (28 atoms, 36 k-points): 31 s (1 k-point for the optics, 62 empty bands) and 13 min (121 empty bands) on 4 vCPUs (AMD EPYC).", "Together these used 69 vCPU-minutes."]}}